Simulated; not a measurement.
{"formula": "Se", "space_group": "C222_1", "property": "piezoelectric response", "method": {"name": "r²SCAN+rVV10, from the Berry phases and stresses of strained cells, the Born charges and the vibrations at Γ, at 0 K, with the response to a field in r²SCAN", "program": "dft", "known_error": "In our tests of r²SCAN on three crystals like wurtzite, d₃₃ was 2 to 20% from the measured one, and a soft crystal's coefficients, or those whose electrons' and atoms' parts largely cancel, can be much further off."}, "notes": ["The coefficients are the independent ones of one domain, in Voigt's notation, with x along a and y in the plane of a and b. e is for a held strain, and d for a free crystal. Both change sign in the inverted crystal.", "The remaining notes are on the crystal's structure and ground state.", "The gap in r²SCAN+rVV10 is typically 20 to 30% too narrow, by our tests."], "caution": "Some of these results are doubtful; see the notes after them.", "values": {"largest_longitudinal_e_C_per_m2": 0.24, "largest_longitudinal_d_pC_per_N": 24.4, "largest_shear_d_pC_per_N": null, "size_of_hydrostatic_d_pC_per_N": 0.0, "largest_longitudinal_g_mV_m_per_N": 304, "largest_thickness_coupling_k2_percent": 3.3, "largest_shear_thickness_coupling_k2_percent": 12.0, "largest_clamped_film_e31f_C_per_m2": 0.33, "largest_harvesting_figure_GPa": 1.4, "e_C_per_m2": {"e14": -0.23, "e25": -0.21, "e36": -0.17}, "d_pC_per_N": null, "elastic_constants_GPa": {"C11": 40.2, "C12": 2.8, "C13": -0.3, "C22": 18.8, "C23": 17.9, "C33": 25.8, "C44": 13.7, "C55": 3.1, "C66": 4.0}}, "structure": {"cell": {"a": 5.477, "b": 8.502, "c": 5.02}, "sites": [["Se", "8c", 0.1933, 0.1049, 0.1689]], "relaxed_in": "r²SCAN+rVV10", "starting_structure": "a calculated one from the Alexandria database"}, "ground_state": {"method": "r²SCAN+rVV10", "program": "dft", "energy_above_hull_meV_per_atom": 39, "magnetic_order": "none"}, "notes_on_the_results": {"notes": ["Strain coefficients, for a free crystal, as calculated but too unsure to count: d₁₄ = −16.8, d₂₅ = −67.8 and d₃₆ = −42.0 pC/N.", "The longitudinal e is largest in size along (x, y, z) = (0.58, 0.58, 0.58), at −0.24 C/m². Of that, −0.11 comes from the electrons with the atoms held, and −0.13 from the atoms' shifts, to which the vibration at 127 cm⁻¹ gives −0.07.", "A plate's most nearly longitudinal thickness vibration has a coupling k² of up to 3.3%, with the plate's normal along (x, y, z) = (0.64, 0.60, 0.49). Along it, the static permittivity with the cell held is 7.9, and the stiffness against stretching is 22 GPa. A shear thickness vibration's k² is up to 12.0%, with the normal along (x, y, z) = (0.00, 0.72, 0.69). Its motion is along (x, y, z) = (1.00, 0.00, 0.00), with an e of 0.19 C/m² in size and a stiffness at zero field of 3.6 GPa. The static permittivity along that normal is 8.3.", "In a film that its substrate holds in the plane, the transverse coefficient e₃₁,f, which is the charge on its faces for a stretch in the plane, is up to 0.33 C/m² in size, with the film's normal along (x, y, z) = (0.30, 0.67, 0.68). With that normal, e₃₁,f is +0.33 C/m² for a stretch along (x, y, z) = (0.95, −0.14, −0.29), against +0.11 for one across that. Of the +0.33, +0.04 comes from the electrons with the atoms held, and +0.29 from the atoms' shifts, to which the vibration at 127 cm⁻¹ gives +0.18. The harvesting figure e₃₁,f²/ε is up to 1.4 GPa, with the normal along (x, y, z) = (0.32, 0.73, 0.61), where the film's relative permittivity is 8.6.", "The strain coefficients d are too unsure to count one by one, since together they would change by more than a quarter with C₁₁, C₂₂, … C₆₆ each 1 GPa stiffer and the vibrations stiffer by their likely error. Most of that change comes from the elastic constants. So stiffened, the largest shear coefficient would be 47.4 pC/N. The largest longitudinal d is less sensitive, and is 24.4 pC/N in size, with the field along (x, y, z) = (0.58, 0.58, 0.58). A plate's largest voltage coefficient g is less sensitive, and is 304 mV m/N in size, with the field along (x, y, z) = (0.59, 0.59, 0.54). The crystal isn't polar, so an equal pressure on all sides gives no polarisation.", "Those oversensitive figures came out as follows: the largest shear coefficient 67.8 pC/N.", "The remaining notes are on the crystal's structure and ground state.", "The crystal's relaxation began in space group P2_1 with 4 atoms in the primitive cell, and ended within 0.03 Å of the higher symmetry of space group C222_1.", "Another structure of this formula, a measured one (COD 9008579) in space group P3_221, lies 39 meV per atom below the crystal."]}, "run_times": {"this_property": ["r²SCAN+rVV10 finite-difference Γ-point phonons with their ground state (4 atoms, 128 k-points): 20 s on 16 vCPUs (AMD EPYC).", "r²SCAN DFPT permittivity and Born charges with their ground state (4 atoms, 128 k-points, 336-point k-mesh for the density and further k-points of its own for the field's response): 75 s on 4 vCPUs (Intel Xeon).", "r²SCAN+rVV10 single point with Berry-phase polarisation, 7 runs (4 atoms, 7×7×7 k-mesh): 12 to 20 s each on 4 vCPUs (Intel Xeon), summing to 2.0 min.", "Together these used 18 vCPU-minutes."]}}